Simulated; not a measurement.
{"formula": "C6H11NO2", "space_group": "P-1", "property": "band gap under pressure", "method": {"name": "r²SCAN+rVV10, from cells of slightly less and more volume with the shape and atoms relaxed, at 0 K", "program": "dft", "known_error": "In our tests of r²SCAN on nine mostly stiff crystals without moments, the gap's dE/d ln V was on average 1.0 eV from the measured one and its dE/dP 7 meV per GPa, though a soft crystal's error per GPa can be many times that."}, "notes": ["Its molecules, chains or layers are only weakly bound to one another, so the modulus, and any slope per GPa, is rough.", "The remaining notes are on the crystal's structure and ground state.", "In a crystal of molecules, the gap in r²SCAN+rVV10 was typically 35 to 45% narrower than by G₀W₀ in our tests."], "caution": "Some of these results are doubtful; see the notes after them.", "structure": {"cell": {"a": 5.034, "b": 6.317, "c": 10.83, "alpha": 96.9, "beta": 102.04, "gamma": 114.11}, "sites": [["C", "2i", -0.027, 0.3009, 0.2633], ["C", "2i", 0.0593, 0.7992, 0.8777], ["C", "2i", 0.1194, 0.57, 0.2701], ["C", "2i", 0.1716, 0.2325, 0.3614], ["C", "2i", 0.2281, 0.375, 0.0925], ["C", "2i", 0.3551, 0.6104, 0.195], ["H", "2i", 0.0566, 0.3847, 0.7788], ["H", "2i", 0.0836, 0.9806, 0.8924], ["H", "2i", 0.1021, 0.6946, 0.4562], ["H", "2i", 0.1765, 0.3998, -0.0062], ["H", "2i", 0.2452, 0.7542, 0.7151], ["H", "2i", 0.2625, 0.8029, 0.9406], ["H", "2i", 0.3161, 0.9017, 0.389], ["H", "2i", 0.3939, 0.304, 0.1008], ["H", "2i", 0.3951, 0.7666, 0.1539], ["H", "2i", 0.4482, 0.7141, 0.4505], ["H", "2i", 0.43, 0.3554, 0.7371], ["O", "2i", 0.1886, 0.2913, 0.4799], ["O", "2i", 0.3092, 0.1244, 0.3209], ["N", "2i", 0.2567, 0.7277, 0.4019]], "relaxed_in": "r²SCAN+rVV10", "starting_structure": "a measured one from the Crystallography Open Database"}, "values": {"gap_slope_with_pressure_meV_per_GPa": -15.4, "gap_slope_with_log_volume_eV": 0.22, "least_direct_gap_slope_with_log_volume_eV": 0.6, "hydrostatic_bulk_modulus_GPa": 14.0}, "ground_state": {"method": "r²SCAN+rVV10", "program": "dft", "energy_above_hull_meV_per_atom": 87, "band_gap_eV": 5.32, "magnetic_order": "none"}, "notes_on_the_results": {"notes": ["With 2% less and more volume (steps of 0.02 in ln V), and the shape and atoms relaxed, the pressure changes by +0.32 and −0.24 GPa, which is a bulk modulus of 14.0 GPa. Each 1% of volume changes a by 0.30%, b by 0.08% and c by 0.04%, and the angles too.", "The r²SCAN+rVV10 gap changes by −6 meV when squeezed and by +3 meV when stretched, so dE/d ln V is 0.22 eV and dE/dP is −15.4 meV per GPa. The two sides differ, so that slope is rough.", "The least direct gap changes by −13 meV when squeezed and by +11 meV when stretched, so its dE/d ln V is 0.60 eV and its dE/dP is −42.9 meV per GPa.", "A slope of under 1 eV in the volume is within the method's error, so even its sign is unsure.", "The remaining notes are on the crystal's structure and ground state.", "Its volume ends 7% smaller than in the measured structure from which it began. The calculation leaves out thermal and zero-point expansion."]}, "run_times": {"this_property": ["r²SCAN+rVV10 relaxation in a fixed cell, 11 runs (40 atoms, 140 k-points): from 14 s (1 step) to 57 s (6 steps) on 16 vCPUs, summing to 6.9 min.", "r²SCAN+rVV10 single point with band energies, 3 runs (40 atoms, 40 k-points, bands at 60 k-points): 9 to 15 s each on 16 vCPUs, summing to 34 s.", "Together these used 2.0 vCPU-hours."]}}